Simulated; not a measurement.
{"material": "Im-3m Mo(110) on Pm-3m YAg(110)", "family": "joints between two conductors", "design": {"substrate": "YAg", "film": "Mo", "fit": 1}, "method": "One abrupt interface between two stoichiometric slabs in vacuum, at 0 K, with the film strained to the substrate. Indices are on the axes of each space group's standard setting. Each crystal was relaxed beforehand in r²SCAN+rVV10 in VASP. The learned potential PET-MAD ranked its faces and endings, and with D3 chose the arrangement, and but for magnetic metals and some other magnets set the film's thinning and inner displacements and each slab's far face, which DFT holds as they are. r²SCAN+rVV10 in our DFT code (PAW, 480 eV, dipole correction) relaxed up to 6 Å on each side of the interface, and the same atoms of each slab alone, for up to three pairs of endings. The values are those of the pair with the highest work of separation less the cost of its two cuts, which is the potential's less what the bare slabs gain in DFT.", "check_against_measurements": {"summary": "The works were compared with published values for 30 pairs. The 6 pairs of solid elements, whose values rest on estimated surface energies, were 0.27 J/m² off (root mean square), but the 24 of a metal on a carbide, nitride or boride, mostly measured as liquid drops and then raised by 28% (the median by which the solid metals' calculated surface energies exceed their liquids' measured surface tensions), were 1.3 J/m² too high on average, and their differences hardly beat predicting none (1.15 against 1.26 J/m²). The work functions of 41 faces, nearly all of elements, were 0.31 eV off, and 0.11 eV too low on average. Works between other compounds, and the distance, are unchecked. About a fifth of the library was added after this comparison: most of its magnets, ordered alloys and semimetals, every crystal of over 24 atoms, and those with Pr, Nd or a noble gas.", "properties": {"work of separation": {"bar": "missed, with an error in a change of 1.18 J/m², against a bar of 0.45 and 1.44 for predicting no change", "least_change_taken_as_resolved": "1.45 J/m²"}, "contact potential": {"bar": "missed, with an error in a change of 0.41 eV, against a bar of 0.30 and 0.82 for predicting no change", "least_change_taken_as_resolved": "0.45 eV"}}}, "warnings": ["Nothing tests how far the two crystals would react in time, or whether this interface could be grown. Other faces, endings or oxygen contents can give very different values."], "substrate": {"formula": "YAg", "space_group": "Pm-3m", "lattice_lengths_A": [3.61, 3.61, 3.61], "face": "(110)", "cells_in_the_ending": 1, "outer_planes_before_relaxing": "YAg, YAg at 2.6 Å", "on_the_relaxed_bare_face": "each element's outermost atom lies at a depth of 0.0 Å for Y and 0.3 Å for Ag", "bare_work_function_eV": 3.4}, "film": {"formula": "Mo", "space_group": "Im-3m", "lattice_lengths_A": [3.149, 3.149, 3.149], "face": "(110)", "cells_in_the_ending": 1, "outer_planes_before_relaxing": "Mo, Mo at 2.2 Å", "note": "The lattice lengths are the unstrained crystal's, and the bare levels the strained film's.", "bare_work_function_eV": 4.77}, "fit": "8 cells of Mo(110) on 3 of YAg(110), with [001] along [1-11], in 55.3 Å² and 78 atoms; the film is strained by −0.7% and −0.7% in the plane and +0.5% along its normal", "values": {"work_of_separation_J_per_m2": 3.3, "shortest_distance_across_A": 2.88, "contact_potential_eV": 1.38}, "standard_errors": {}, "definitions": {"work_of_separation_J_per_m2": "The energy to part the interface into two relaxed slabs, with the film still strained.", "shortest_distance_across_A": "The shortest distance between an atom of the substrate and one of the film.", "contact_potential_eV": "The film's work function less the substrate's, on the bare faces that join."}, "search": ["the learned potential PET-MAD, with D3's dispersion, relaxed 32 placings, and has a work of separation of 3.29 J/m² for this one", "YAg ends, before relaxing and in one cell of its face, in YAg, YAg at 2.6 Å"], "other_endings": [], "bonding": "shortest distance across 2.88 Å (Mo–Ag, the film's atom first); contacts within 1.17 times their covalent radii and 0.7 Å of both atoms' shortest: Mo–Ag 18.1 per nm² at 2.88–3.29 Å, Mo–Y 18.1 per nm² at 2.97–3.37 Å", "structure": {"cell_A": [[3.61, 5.105, 0.0], [-7.22, 5.105, 0.0], [0.0, 0.0, 38.4]], "symbols": "Y Ag Y Ag Y Ag Y Ag Y Ag Y Ag Y Ag Y Ag Y Ag Y Ag Y Ag Y Ag Y Ag Y Ag Y Ag Mo Mo Mo Mo Mo Mo Mo Mo Mo Mo Mo Mo Mo Mo Mo Mo Mo Mo Mo Mo Mo Mo Mo Mo Mo Mo Mo Mo Mo Mo Mo Mo Mo Mo Mo Mo Mo Mo Mo Mo Mo Mo Mo Mo Mo Mo Mo Mo", "substrate_atoms": 30, "positions_from_the_learned_potential_A": [[-3.61, 5.1, 7.3], [-1.81, 7.65, 7.52], [-3.61, 7.65, 9.89], [-1.8, 5.1, 9.78], [-3.61, 5.11, 12.42], [-1.8, 7.66, 12.42], [-3.61, 7.66, 14.96], [-1.78, 5.08, 14.92], [-3.49, 5.3, 17.5], [-1.54, 7.81, 17.57], [-3.61, 10.21, 7.3], [-5.42, 7.65, 7.52], [-0.0, 2.55, 9.89], [-5.41, 5.1, 9.78], [0.0, 0.0, 12.42], [1.8, 2.55, 12.42], [-0.01, 2.51, 14.95], [-5.41, 5.1, 15.05], [3.49, 4.94, 17.5], [1.54, 2.43, 17.56], [0.0, 5.1, 7.3], [-1.81, 2.55, 7.52], [-0.0, 7.65, 9.89], [1.81, 5.1, 9.78], [-0.0, 5.11, 12.42], [-1.8, 2.55, 12.42], [-3.6, 2.58, 14.96], [1.77, 5.1, 14.92], [0.0, 5.12, 17.48], [-1.81, 2.57, 17.56], [-2.71, 5.13, 31.1], [-3.61, 3.85, 28.95], [-2.7, 5.12, 26.72], [-3.6, 3.84, 24.49], [-2.7, 5.13, 22.26], [-3.65, 3.78, 20.03], [0.9, 2.57, 31.1], [0.0, 1.29, 28.95], [0.91, 2.57, 26.72], [-0.0, 1.3, 24.49], [0.89, 2.58, 22.23], [0.05, 1.37, 20.03], [-3.61, 7.68, 31.1], [-4.51, 6.4, 28.95], [-3.61, 7.68, 26.72], [-4.52, 6.4, 24.49], [-3.61, 7.68, 22.25], [-4.51, 6.42, 20.09], [-0.9, 7.68, 31.1], [-1.8, 6.4, 28.95], [-0.9, 7.68, 26.72], [-1.8, 6.4, 24.5], [-0.88, 7.67, 22.23], [-1.83, 6.35, 20.05], [0.0, 5.13, 31.1], [-0.9, 3.85, 28.95], [0.0, 5.12, 26.72], [-0.9, 3.84, 24.49], [0.0, 5.12, 22.25], [-0.95, 3.87, 20.04], [2.71, 5.13, 31.1], [1.81, 3.85, 28.95], [2.71, 5.12, 26.72], [1.81, 3.85, 24.5], [2.71, 5.12, 22.27], [1.83, 3.9, 20.05], [-5.41, 5.13, 31.1], [-2.7, 8.95, 28.95], [-5.41, 5.12, 26.72], [-2.7, 8.95, 24.49], [-5.41, 5.13, 22.25], [-2.69, 8.95, 20.1], [-1.8, 2.57, 31.1], [0.91, 6.4, 28.95], [-1.8, 2.57, 26.72], [0.9, 6.4, 24.49], [-1.8, 2.57, 22.22], [0.96, 6.38, 20.04]], "relaxed_positions_A": [[-3.61, 5.1, 7.3], [-1.81, 7.65, 7.52], [-3.61, 7.65, 9.89], [-1.8, 5.1, 9.78], [-3.61, 5.11, 12.42], [-1.8, 7.66, 12.42], [-3.61, 7.66, 14.95], [-1.78, 5.09, 14.88], [-3.47, 5.3, 17.5], [-1.56, 7.84, 17.58], [-3.61, 10.21, 7.3], [-5.42, 7.65, 7.52], [-0.0, 2.55, 9.89], [-5.41, 5.1, 9.78], [0.0, 0.0, 12.42], [1.8, 2.55, 12.42], [-0.01, 2.52, 14.99], [-5.41, 5.1, 15.03], [3.48, 4.93, 17.5], [1.56, 2.4, 17.58], [0.0, 5.1, 7.3], [-1.81, 2.55, 7.52], [-0.0, 7.65, 9.89], [1.81, 5.1, 9.78], [0.0, 5.11, 12.42], [-1.8, 2.55, 12.42], [-3.6, 2.59, 14.99], [1.78, 5.11, 14.88], [0.0, 5.12, 17.49], [-1.8, 2.57, 17.6], [-2.71, 5.13, 31.09], [-3.61, 3.85, 28.95], [-2.7, 5.12, 26.71], [-3.61, 3.84, 24.48], [-2.7, 5.12, 22.26], [-3.65, 3.77, 20.04], [0.9, 2.57, 31.09], [0.0, 1.29, 28.95], [0.91, 2.57, 26.71], [0.0, 1.3, 24.48], [0.9, 2.57, 22.24], [0.05, 1.37, 20.04], [-3.61, 7.68, 31.09], [-4.51, 6.4, 28.95], [-3.61, 7.68, 26.71], [-4.52, 6.4, 24.48], [-3.61, 7.68, 22.27], [-4.5, 6.42, 20.1], [-0.9, 7.68, 31.09], [-1.8, 6.4, 28.95], [-0.9, 7.68, 26.71], [-1.81, 6.4, 24.49], [-0.89, 7.67, 22.24], [-1.81, 6.36, 20.04], [0.0, 5.13, 31.09], [-0.9, 3.85, 28.95], [0.0, 5.12, 26.71], [-0.9, 3.85, 24.48], [0.0, 5.12, 22.25], [-0.95, 3.87, 20.03], [2.71, 5.13, 31.09], [1.81, 3.85, 28.95], [2.71, 5.12, 26.71], [1.82, 3.85, 24.49], [2.71, 5.13, 22.26], [1.81, 3.89, 20.04], [-5.41, 5.13, 31.09], [-2.7, 8.95, 28.95], [-5.41, 5.12, 26.71], [-2.7, 8.95, 24.48], [-5.41, 5.12, 22.26], [-2.71, 8.94, 20.1], [-1.8, 2.57, 31.09], [0.91, 6.4, 28.95], [-1.8, 2.57, 26.71], [0.9, 6.4, 24.48], [-1.8, 2.57, 22.23], [0.96, 6.38, 20.03]], "largest_force_eV_per_A": 0.051}, "run_times": ["structure search with the learned potential PET-MAD and D3 (78 atoms): 80 s on 16 vCPUs (Intel Xeon).", "r²SCAN+rVV10 relaxation of a slab in our DFT code, 3 runs (30 to 78 atoms): 22 to 258 s each on 16 vCPUs (AMD EPYC, Intel Xeon).", "r²SCAN+rVV10 single point of a slab in our DFT code, 3 runs (30 to 78 atoms): 24 to 188 s each on 16 vCPUs (AMD EPYC, Intel Xeon)."]}